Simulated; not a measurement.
{"formula": "La2O3", "space_group": "P-3m1", "property": "a dopant's or impurity's charge states, levels and formation energy", "of": {"defect": "Si on La's site"}, "series": ["Guests on La's site in La2O3 (P-3m1)", "Si on La's site in different crystals"], "results": {"r²SCAN": {"method": {"name": "r²SCAN supercell at one k-point, searched from several starting structures in PBEsol, corrected for its size, and set against HSE06's band edges, with the energies of the states that are stable or nearly so from a larger supercell of 120 atoms", "program": "VASP 6.6.1 for the supercells and the alignment of the band edges, and our DFT code for the host's permittivities, gap in HSE06 and competing phases, with our own scripts for the search, the relaxations and the size correction", "known_error": "As it's run here, 16 levels of single donors were 0.12 eV from measured ones on average, or 39% of their mean depth. It gave no value for 4 more, which may be the harder ones. The tests of the method as it's run here weren't blind: the calculation, and our rules for which values count, were refined after results on those cases had been seen, though nothing was fitted to them. With earlier builds and no larger supercell, a blind test missed our pass mark on 20 donors, whose depths were 0.15 eV from measured ones on average (75% of the mean depth). Formation energies were checked only for 8 interstitial 3d metals in Si, and were 0.43 eV (16%) from measured ones on average, and mostly too low.", "formation_energies": "They are VASP's, all lowered by 0.17 eV, which is our DFT code's difference from it on single points at a charge of +1, each with its own elements. That is because VASP's PAW files here are lighter."}, "values": {"host_band_gap_in_HSE06_eV": 5.28, "stable_charges": [1, -1], "further_charges_may_be_stable": true, "transition_levels": [{"charges": "+1/-1", "above_valence_band_eV": 4.62, "below_conduction_band_eV": 0.66}], "formation_energy_with_fermi_level_at_valence_band_top_eV": {"+1": -2.12, "-1": 7.13}, "formation_energy_with_fermi_level_in_mid_gap_eV": 0.53, "growth_for_these_energies": {"favours_the_defect": "most", "chemical_potentials_from_elements_at_0_K_eV": {"Si": -0.27, "La": -1.56}, "in_equilibrium_with": ["solid La₆Si₁₁ (structure by analogy)", "solid La₄SiO₈ (structure by analogy)"]}}, "bader_charges": {"method": "Bader's partition of r²SCAN's density in our DFT code, on VASP's structures and spins, in units of e. They are usually much smaller than formal charges.", "by_the_cell's_charge": {"+1": {"guest": 3.29, "atom_that_it_replaces": 2.09, "nearest_neighbours": [{"element": "O", "count": 4, "mean_charge": -1.58, "in_the_perfect_crystal": -1.37}]}, "−1": {"guest": 1.83, "atom_that_it_replaces": 2.09, "nearest_neighbours": [{"element": "O", "count": 3, "mean_charge": -1.57, "in_the_perfect_crystal": -1.39}]}}}, "second_code": {"method": "Our DFT code repeated the stable states in r²SCAN as single points on VASP's structures and spins, with its own PAW files and its own energies of the elements. It then searched each for a lower electronic state, with the spin free and the atoms held. The structures, the band edges, any change in a larger supercell and any hydrogen-like estimate are taken from the first calculation, so those aren't checked.", "formation_energy_from_the_elements_in_mid_gap": {"VASP_eV": 1.99, "dft_eV": 1.82, "difference_as_percent": -8.4}, "search_by_charge": {"+1": "It found no state more than 0.05 eV lower.", "−1": "It found no state more than 0.05 eV lower."}}}, "HSE06": {"method": {"name": "HSE06 supercell at one k-point, with the atoms relaxed from where r²SCAN left them after a search in PBEsol, and corrected for its size, with r²SCAN's changes of energy in a larger supercell of 120 atoms", "program": "Our DFT code, after the semilocal runs in VASP 6.6.1, with our own scripts for the search, the relaxations and the size correction", "known_error": "As it's run here, 19 levels of single donors were 0.10 eV from measured ones on average, or 32% of their mean depth. It gave no value for 1 more, which may be the harder ones. The tests of the method as it's run here weren't blind: the calculation, and our rules for which values count, were refined after results on those cases had been seen, though nothing was fitted to them. With an earlier build of VASP, no larger supercell and the atoms held, a blind test missed our pass mark on 20 donors, whose depths were 0.13 eV from measured ones on average (59% of the mean depth)."}, "values": {"host_band_gap_eV": 5.23, "stable_charges": null, "transition_levels": [{"charges": "+1/-1", "above_valence_band_eV": null, "below_conduction_band_eV": null}]}}, "DD-RSH-CAM": {"method": {"name": "DD-RSH-CAM supercell at one k-point, with the atoms relaxed from where r²SCAN left them after a search in PBEsol, and corrected for its size, with r²SCAN's changes of energy in a larger supercell of 120 atoms", "program": "Our DFT code, after the semilocal runs in VASP 6.6.1, with our own scripts for the search, the relaxations and the size correction", "known_error": "As it's run here, 20 levels of single donors were 0.15 eV from measured ones on average, or 50% of their mean depth, and mostly too deep. The tests of the method as it's run here weren't blind: the calculation, and our rules for which values count, were refined after results on those cases had been seen, though nothing was fitted to them. With an earlier build of VASP, no larger supercell and the atoms held, a blind test missed our pass mark on 17 donors, whose depths were 0.19 eV from measured ones on average (79% of the mean depth)."}, "values": {"host_band_gap_eV": 6.23, "stable_charges": null, "transition_levels": [{"charges": "+1/-1", "above_valence_band_eV": null, "below_conduction_band_eV": null}]}}}, "agreement": "This defect has settled charges or levels only in r²SCAN, so no other functional confirms them.", "formation_energy_from_the_elements_in_mid_gap": {"about": "The guest comes from its element at 0 K, and any atom that it replaces returns to its own, so no compound limits their chemical potentials. The Fermi level is in the middle of HSE06's gap, and each method has its own lowest charge there. The elements have r²SCAN's structures and magnetic orders in each method, but for weak moments and moves worth under 0.05 eV, and any change that r²SCAN found in a larger supercell is added in each. Unless it's noted otherwise, the r²SCAN and rev-vdW-DF2 values are VASP's, shifted by our DFT code's difference from it on single points in r²SCAN. The HSE06 value comes from the same code and supercells as its levels, with no dispersion forces. The rev-vdW-DF2 value comes from single points in VASP on r²SCAN's structures and spins, at each charge within 0.5 eV of the lowest in r²SCAN. HSE06's and rev-vdW-DF2's formation energies haven't been checked against measurements. HSE06's value rests on elemental La, and a hybrid is poorly suited to a metal with partly filled d bands.", "r²SCAN": {"program": "VASP, shifted towards our DFT code", "charge": 1, "energy_eV": 1.82}, "HSE06": {"program": "our DFT code", "charge": 1, "energy_eV": 1.63, "by_charge_with_fermi_level_at_valence_band_top_eV": {"+1": -0.98}}, "rev-vdW-DF2": {"program": "VASP, shifted towards our DFT code", "charge": 1, "energy_eV": 2.12}, "agreement": {"on_the_sign": "they agree", "spread_eV": 0.49, "spread_as_percent_of_the_mean_size": 26}}, "explaining_quantities": {"about": "These are for the first supercell, and the charges that came out stable, except those whose energy is only an estimate. Each functional relaxes from the last one's structure, and stops once it's predicted to gain under 8 meV more (16 in r²SCAN, after its first step), so distances may be a few hundredths of an Å off its own minimum, or still the last one's. One k-point can split bonds that should be equal, by as much as 6% for a soft centre in a narrow gap, and so a splitting of that size doesn't show a real distortion. A guest's move off its site may be false too. Orbitals are Kohn–Sham ones at the supercell's one k-point, which misses the band edges, and count from that functional's own valence-band top with no correction for the cell's charge, so they aren't transition levels. The nearest atoms needn't all be bonded.", "host_band_edges_on_r²SCAN's_structure_with_the_mean_potentials_aligned": {"r²SCAN": {"valence_band_top_eV": 0.0, "conduction_band_bottom_eV": 4.24}, "HSE06": {"valence_band_top_eV": -0.69, "conduction_band_bottom_eV": 4.59}}, "host_static_permittivity_in_r²SCAN_principal_values": [26.0, 26.0, 26.7], "r²SCAN": {"moments_and_shares": "within VASP's atomic spheres", "nearest_atoms_of_the_replaced_atom_Å": {"O": [2.36, 2.36, 2.36, 2.45, 2.73, 2.73, 2.73]}, "by_charge": {"+1": {"nearest_atoms_Å": {"O": [1.64, 1.64, 1.64, 1.68], "La": [3.35, 3.35, 3.36]}, "guest_off_its_site_Å": 0.88, "largest_move_of_a_host_atom_Å": 0.68, "the_cell's_moment_μB": 0, "highest_filled_orbital": {"eV": 0.07, "percent_on_the_guest": 0}, "lowest_empty_orbital": {"eV": 4.28, "percent_on_the_guest": 0}}, "-1": {"nearest_atoms_Å": {"O": [1.73, 1.73, 1.81, 3.36], "La": [3.31, 3.31, 3.33]}, "guest_off_its_site_Å": 0.91, "largest_move_of_a_host_atom_Å": 0.89, "the_cell's_moment_μB": 0, "highest_filled_orbital": {"eV": 2.27, "percent_on_the_guest": 35}, "lowest_empty_orbital": {"eV": 4.34, "percent_on_the_guest": 0}}}}, "HSE06": {"moments_and_shares": "Hirshfeld's and Voronoi's, in our DFT code", "nearest_atoms_of_the_replaced_atom_Å": {"O": [2.36, 2.36, 2.36, 2.44, 2.73, 2.73, 2.73]}, "by_charge": {"+1": {"is_settled": false, "nearest_atoms_Å": {"O": [1.65, 1.65, 1.65, 1.68], "La": [3.33, 3.33, 3.33]}, "guest_off_its_site_Å": 0.89, "largest_move_of_a_host_atom_Å": 0.67, "the_cell's_moment_μB": 0, "highest_filled_orbital": {"eV": 0.04, "percent_on_the_guest": 0}, "lowest_empty_orbital": {"eV": 5.33, "percent_on_the_guest": 0}}, "-1": {"is_settled": false, "nearest_atoms_Å": {"O": [1.73, 1.73, 1.81], "La": [3.29, 3.3, 3.31, 3.36]}, "guest_off_its_site_Å": 0.95, "largest_move_of_a_host_atom_Å": 0.89, "the_cell's_moment_μB": 0, "highest_filled_orbital": {"eV": 2.51, "percent_on_the_guest": 48}, "lowest_empty_orbital": {"eV": 5.39, "percent_on_the_guest": 0}}}}, "DD-RSH-CAM": {"moments_and_shares": "Hirshfeld's and Voronoi's, in our DFT code", "nearest_atoms_of_the_replaced_atom_Å": {"O": [2.36, 2.36, 2.36, 2.44, 2.73, 2.73, 2.73]}, "by_charge": {"+1": {"is_settled": false, "nearest_atoms_Å": {"O": [1.63, 1.63, 1.63, 1.66], "La": [3.31, 3.31, 3.31]}, "guest_off_its_site_Å": 0.91, "largest_move_of_a_host_atom_Å": 0.68, "the_cell's_moment_μB": 0, "highest_filled_orbital": {"eV": 0.02, "percent_on_the_guest": 0}, "lowest_empty_orbital": {"eV": 6.37, "percent_on_the_guest": 0}}, "-1": {"is_settled": false, "nearest_atoms_Å": {"O": [1.71, 1.71, 1.78], "La": [3.27, 3.29, 3.32, 3.39]}, "guest_off_its_site_Å": 0.98, "largest_move_of_a_host_atom_Å": 0.9, "the_cell's_moment_μB": 0, "highest_filled_orbital": {"eV": 2.91, "percent_on_the_guest": 50}, "lowest_empty_orbital": {"eV": 6.43, "percent_on_the_guest": 0}}}}}, "structure": {"host": {"relaxed_in": "r²SCAN", "relaxed_by": "our DFT code", "cell": {"a": 3.935, "c": 6.127}, "sites": [["La", "2d", "1/3", "2/3", 0.2462], ["O", "1a", 0, 0, 0], ["O", "2d", "1/3", "2/3", 0.6461]], "starting_structure": "a calculated one from the Materials Project"}, "defect_in_r²SCAN": {"supercell_vectors_Å": [[7.871, 0.0, -6.127], [-3.935, 6.816, -6.127], [3.935, 6.816, 6.127]], "the_16_nearest_atoms_from_the_guest_by_charge_Å": {"+1": [["O", 1.37, -0.83, -0.34], ["O", 0.02, 1.6, -0.34], ["O", -1.4, -0.78, -0.33], ["O", 0.0, 0.0, 1.68], ["La", -2.02, -1.09, 2.44], ["La", 1.96, -1.2, 2.44], ["La", 0.06, 2.3, 2.44], ["O", 2.35, 1.19, -2.53], ["O", -2.2, 1.44, -2.53], ["O", -0.15, -2.63, -2.53], ["La", 3.8, 0.01, -0.85], ["La", -1.89, -3.29, -0.85], ["La", -1.91, 3.29, -0.84], ["La", 1.97, 3.29, -0.94], ["La", 1.86, -3.35, -0.94], ["La", -3.84, 0.07, -0.94]], "-1": [["O", -0.45, 1.34, 1.0], ["O", 0.94, -1.1, 0.96], ["O", 1.34, 0.79, -0.93], ["La", 1.3, 3.02, 0.43], ["La", 1.16, -1.62, -2.65], ["La", 3.29, -0.39, 0.35], ["O", -2.91, 1.0, -1.34], ["La", -0.83, 1.85, -2.68], ["O", -0.65, -3.09, -1.27], ["O", -2.84, -1.63, 1.1], ["O", -0.72, -0.39, -3.41], ["O", -0.8, -0.47, 3.69], ["O", 3.23, 1.87, 1.11], ["La", 1.2, -3.72, 0.32], ["La", -2.6, -1.51, -2.53], ["La", -2.69, 2.85, 0.32]]}}}, "notes": {"on all the methods": ["Charges from +1 to −1 were calculated, in a supercell of 60 atoms whose images lie 10.0 Å apart. There, at one mean-value k-point, away from Γ, VASP relaxed 52 defect structures with PBEsol, and then, with r²SCAN, the best at each charge that the defect held. A relaxation stops, often at its first step in the second functional, once it is predicted to gain under 4 meV more in the first or 8 meV in the second (16 after its first step), and that gain is counted. One that runs out of steps may have up to 50 meV left. The size correction (after Kumagai and Oba) uses a static permittivity of 26 to 27 by axis. Of the structures in PBEsol, 36 began from random distortions, at charges of +1, 0 and −1, and one of these came to no usable end. Where PBEsol left other forms near the best there, the lowest few were relaxed in r²SCAN too. Last, four in PBEsol began from the best structure of a nearby charge. That stage found no clearly lower state that is counted. Since the first supercell's size can decide between close structures, one more of them, at a charge of −1, was relaxed in r²SCAN in a larger one too. No clearly lower state came of that.", "Much of the conduction-band bottom lies on La, whose 4f levels r²SCAN misplaces, so the defect's levels are less sure than usual.", "Only the nearest neighbours are listed, so longer bonds may be left out.", "Every value leaves out spin–orbit coupling, which in r²SCAN hardly changes the host's gap.", "The host was relaxed with its symmetry kept. On a coarser k-mesh that both codes took, VASP's gap with the supercell's PAW files differs from our DFT code's in HSE06 by +0.012 eV (+0.2%), and in DD-RSH-CAM by +0.013 eV (+0.2%).", "DD-RSH-CAM's share of exact exchange comes from the electronic permittivity in r²SCAN, and wasn't made self-consistent. Fitted to the screening in the random-phase approximation on r²SCAN's bands, its inverse range is 1.44 Å⁻¹.", "The search can still miss a lower structure. In 91 settled defects of a random sample, twelve further random starting structures at each charge that they held lowered the least energy at some Fermi level by over 0.1 eV in 11, in r²SCAN's first supercell. The median of those falls was 0.4 eV (17% of the gap), and the largest 1.9 eV. Counting unstable charges too, 27 of 424 states fell by over 0.1 eV. This record's values include no such further random structures.", "To scale any error here, 0.1 eV is 1.9% of this crystal's gap in HSE06. The tests and other runs of ours that the methods' notes cite mostly used earlier builds of the programs."], "on r²SCAN": ["Aligned by the mean electrostatic potential, HSE06's valence-band top lies 0.69 eV below r²SCAN's, and its conduction-band bottom 0.35 eV above r²SCAN's, whose gap is 4.24 eV with the supercell's settings. Unless it is said below, a deep level stays put while those edges move, so its depth changes by that edge's shift.", "With r²SCAN, VASP also relaxed the states that are stable or nearly so in a larger supercell, of 120 atoms whose images lie 13.6 Å apart, and corrected them likewise. That changed their energies by +0.06 eV at +1 and +0.05 eV at −1. The results include those changes, while the structures are the first cell's. Any other charge takes the change of the nearest one that was repeated. Counting from the valence-band top, the first cell alone gave (+1/−1) unsettled at 4.63 eV.", "The level (+1/−1) is where those two charges cross, but the charge 0 may be stable between them, since the search for a trapped electron found, as its lowest, one that has at most a quarter of its orbital on any one atom, and whose depth this method can't give. Such a carrier can still be a small polaron that one atom shares with its neighbours. By r²SCAN or r²SCAN+rVV10, with the self-interaction taken out, most that we examined had over two thirds of their orbital on seven atoms. The charge of −1 may not be stable at all, since the state at a charge of 0 may lie lower.", "At a charge of +1, it has 4 O at 1.64 to 1.68 Å, where La had 7 O at 2.37 to 2.73 Å (of which 3 O are now 3.65 Å away), and lies 0.9 Å off the site. At a charge of −1, it has 3 O at 1.73 to 1.81 Å, where La had 7 O at 2.37 to 2.73 Å (of which 4 O are now 3.36 to 3.81 Å away), and lies 0.9 Å off the site, and one O atom has moved 0.9 Å away from the defect's site.", "These further numbers aren't settled. A state at a charge of 0 isn't counted, since a carrier might trap itself more deeply. If it is counted, then by r²SCAN's own states, at +1, 0 and −1, the metastable (+1/0) lies 0.59 eV below the conduction-band bottom. At a charge of 0 the search for a trapped electron found one that is bound by 0.50 eV, but only 19% of it lies on its leading atom. The distortion that traps the electron costs 1.51 eV, so that its light would peak at 3.27 eV.", "O₂ is taken as no richer than at 1000 K and 1 bar, and all else is at 0 K. With the Fermi level less than 2.12 eV above the valence-band top its energy is below zero, so it would form until it had pushed the Fermi level back.", "HSE06 often makes so wide a gap too narrow, by a few tenths of an eV or, in the widest, by over 2 eV, so levels may lie further from one edge or both than is given, and one just inside the true gap may be missed. The edges' error also passes into the formation energies of charged states, and of those with a shallow or localised carrier.", "The chemical potentials rest on energies at 0 K in r²SCAN, by our DFT code, of the elements, the host and any competing phases, each relaxed within its symmetry and searched for lower magnetic states in small cells. Those phases were picked from lists of known and predicted crystals by earlier calculations and learned potentials' estimates, so one may have been missed. Unmeasured cells that seem to be only the host with a little of the guest weren't counted.", "The potentials depend on a compound of which our lists have no measured structure. If it isn't really so stable, the defect would usually cost less."], "on HSE06": ["Our DFT code then relaxed the perfect cell and three of the defect's structures in HSE06, on the same lattice. The perfect cell's atoms moved by up to 0.01 Å, which gained 0.01 eV, and the defect's structures were given the same moves beforehand. The valence-band top and the gap of 5.23 eV are HSE06's by our DFT code for the crystal's own cell, whose atoms were relaxed likewise, but on a k-mesh and with its symmetry kept. That narrowed the gap by 0.05 eV.", "At each structure's end our DFT code searched for a lower electronic state, with the net spin free. The atoms were held in that search, so it can miss a state that is lower only once they have moved. For the states that count it found none more than 0.03 eV lower.", "With r²SCAN, VASP also relaxed the states that are stable or nearly so in a larger supercell, of 120 atoms whose images lie 13.6 Å apart, and corrected them likewise. That changed their energies by +0.06 eV at +1 and +0.05 eV at −1. HSE06 wasn't run in that cell, and its energies at those charges are given the same changes. Any other charge takes the change of the nearest one that was repeated.", "As the Fermi level rises through the gap, the defect's charge seems to go from +1 to −1. (+1/−1) isn't settled: at a charge of 0, the search for a trapped electron found, as its lowest, one that has at most a quarter of its orbital on any one atom, and whose depth this method can't give. Such a carrier can still be a small polaron that one atom shares with its neighbours. By r²SCAN or r²SCAN+rVV10, with the self-interaction taken out, most that we examined had over two thirds of their orbital on seven atoms. Whatever that state's energy, the charges +1 and −1 cross 4.61 eV above the valence-band top and 0.62 eV below the conduction-band bottom, so the donor level is at least that deep. The charge of −1 may not be stable at all, since the state at a charge of 0 may lie lower.", "Counting from the valence-band top, the study from r²SCAN's energies, in HSE06's gap of 5.28 eV on r²SCAN's structure, has (+1/−1) unsettled at 4.62 eV.", "At a charge of +1, it has 4 O at 1.65 to 1.68 Å, where La had 7 O at 2.36 to 2.73 Å (of which 3 O are now 3.69 Å away), and lies 0.9 Å off the site. At a charge of −1, it has 3 O at 1.73 to 1.81 Å, where La had 7 O at 2.36 to 2.73 Å (of which 4 O are now 3.39 to 3.83 Å away), and lies 0.9 Å off the site, and one O atom has moved 0.9 Å away from the defect's site.", "The defect's own relaxation in HSE06 gained 0.03 eV at +1 and 0.03 eV at −1.", "These further numbers aren't settled. A state at a charge of 0 isn't counted, since a carrier is held only weakly or loosely, and a distortion that wasn't calculated might trap it. If it is counted, then by HSE06's own states, at +1, 0 and −1, the metastable (+1/0) lies 0.47 eV below the conduction-band bottom, and the uncounted state at a charge of 0 misses being stable by 0.15 eV.", "HSE06 often makes so wide a gap too narrow, by a few tenths of an eV or, in the widest, by over 2 eV, so levels may lie further from one edge or both than is given, and one just inside the true gap may be missed."], "on DD-RSH-CAM": ["Our DFT code then relaxed the perfect cell and three of the defect's structures in DD-RSH-CAM, on the same lattice. The perfect cell's atoms moved by up to 0.01 Å, which gained 0.03 eV, and the defect's structures were given the same moves beforehand. The valence-band top and the gap of 6.23 eV are DD-RSH-CAM's by our DFT code for the crystal's own cell, whose atoms were relaxed likewise, but on a k-mesh and with its symmetry kept. That narrowed the gap by 0.07 eV. DD-RSH-CAM's share of exact exchange falls from 100% at short range to 22% at long range, which is the inverse of the crystal's electronic permittivity, and is half way between at 0.3 Å.", "At each structure's end our DFT code searched for a lower electronic state, with the net spin free. The atoms were held in that search, so it can miss a state that is lower only once they have moved. For the states that count it found none more than 0.03 eV lower.", "With r²SCAN, VASP also relaxed the states that are stable or nearly so in a larger supercell, of 120 atoms whose images lie 13.6 Å apart, and corrected them likewise. That changed their energies by +0.06 eV at +1 and +0.05 eV at −1. DD-RSH-CAM wasn't run in that cell, and its energies at those charges are given the same changes. Any other charge takes the change of the nearest one that was repeated.", "As the Fermi level rises through the gap, the defect's charge seems to go from +1 to −1. (+1/−1) isn't settled: at a charge of 0, the search for a trapped electron found, as its lowest, one that has at most a quarter of its orbital on any one atom, and whose depth this method can't give. Such a carrier can still be a small polaron that one atom shares with its neighbours. By r²SCAN or r²SCAN+rVV10, with the self-interaction taken out, most that we examined had over two thirds of their orbital on seven atoms. Whatever that state's energy, the charges +1 and −1 cross 5.38 eV above the valence-band top and 0.86 eV below the conduction-band bottom, so the donor level is at least that deep. The charge of −1 may not be stable at all, since the state at a charge of 0 may lie lower.", "Counting from the valence-band top, the study from r²SCAN's energies, in HSE06's gap of 5.3 eV, has (+1/−1) unsettled at 4.62 eV.", "At a charge of +1, it has 4 O at 1.63 to 1.66 Å, where La had 7 O at 2.36 to 2.73 Å (of which 3 O are now 3.70 Å away), and lies 0.9 Å off the site. At a charge of −1, it has 3 O at 1.71 to 1.78 Å, where La had 7 O at 2.36 to 2.73 Å (of which 4 O are now 3.43 to 3.83 Å away), and lies 1.0 Å off the site, and one O atom has moved 0.9 Å away from the defect's site.", "The defect's own relaxation in DD-RSH-CAM gained 0.06 eV at +1 and 0.08 eV at −1.", "These further numbers aren't settled. A state at a charge of 0 isn't counted, since a carrier is held only weakly or loosely, and a distortion that wasn't calculated might trap it. If it is counted, then by DD-RSH-CAM's own states, at +1, 0 and −1, the metastable (+1/0) lies 0.77 eV below the conduction-band bottom, and the uncounted state at a charge of 0 misses being stable by 0.08 eV.", "In our tests on oxides of Zn, Cd or main-group metals, DD-RSH-CAM's gap was usually wider than the measured one, in nine of them by 0.7 eV on average. So this gap may be too wide, and levels may lie nearer one edge or both than is given."]}, "run_times": ["HSE06 single point, with a search for lower states, in our DFT code (60 atoms): 315 s on 8 vCPUs (AMD EPYC).", "HSE06 relaxation, with a search for lower states, in our DFT code, 4 runs (60 atoms): 194 to 939 s each on 8 vCPUs (AMD EPYC).", "HSE06 band edges of the host in our DFT code (5 atoms): 12 s on 16 vCPUs (AMD EPYC).", "HSE06 relaxation of the host's own cell in our DFT code (5 atoms): 23 s on 8 vCPUs (AMD EPYC).", "HSE06 band edges of the host in our DFT code (5 atoms): 26 s on 8 vCPUs (AMD EPYC).", "DD-RSH-CAM single point, with a search for lower states, in our DFT code (60 atoms): 382 s on 8 vCPUs (AMD EPYC).", "DD-RSH-CAM relaxation, with a search for lower states, in our DFT code, 4 runs (60 atoms): 399 to 2,109 s each on 8 vCPUs (AMD EPYC, Intel Xeon).", "DD-RSH-CAM band edges of the host in our DFT code (5 atoms): 14 s on 16 vCPUs (AMD EPYC).", "DD-RSH-CAM relaxation of the host's own cell in our DFT code (5 atoms): 40 s on 8 vCPUs (Intel Xeon).", "DD-RSH-CAM band edges of the host in our DFT code (5 atoms): 98 s on 8 vCPUs (Intel Xeon).", "HSE06 single point of a reference in our DFT code, 2 runs (2 to 4 atoms): 11 to 67 s each on 8 vCPUs (AMD EPYC).", "r²SCAN single point, with a search for lower states, in our DFT code, 3 runs (60 atoms): 45 to 70 s each on 8 vCPUs (AMD EPYC, Intel Xeon).", "r²SCAN single point of a reference in our DFT code, 2 runs (2 to 4 atoms): 3 to 5 s each on 8 vCPUs (AMD EPYC)."]}